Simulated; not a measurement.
{"formula": "Rb3ScPu2Te6", "space_group": "C2/m", "property": "orbital make-up of the electronic states", "method": {"name": "r²SCAN+rVV10, with Löwdin's projections of the states", "program": "our DFT code", "known_error": "In our tests on 61 crystals, our DFT code and VASP agreed within 0.05 eV on a centre and 1 point on a share nine times in ten, but another choice of orbitals often changes a share by 10 to 60% of itself, and typically moves a centre by 0.1 eV, or by 0.3 for an early metal's d and 0.7 for a metal's p."}, "notes": ["Our DFT code projects the states on free atoms' orbitals, made orthogonal by Löwdin's method, and our own script averages over energy, so counts and shares are approximate.", "A shell's centre is the mean energy of the middle 80% of its filled states, over all its element's atoms, and its marks are the means around their 10% and 90% points. Its count includes its share of the bonds, so a formally empty shell has one too.", "Energies are from the valence-band top, and states are counted down to −12 eV, or −17 for Rb 4p, Sc 3d, Pu 6d, Te 5s and Te 5p. A shell may have gaps between its marks, so its centre is a mean and needn't be a level. Weight in a distant band can pull a mark far out, and the centre too.", "In reality the 5f states of Pu are much changed by spin–orbit coupling and by correlation, which are left out, so their figures are only a rough guide.", "The shares of the highest filled and the lowest empty state are means over any states that are degenerate with them. Those within 0.3 eV can differ, since a flatter band nearby can outweigh that state.", "The rest of the states lies in shells that aren't named, such as most elements' outer s, or in no orbital, as between the atoms. Most metals' empty p shells aren't projected on, so their neighbours' counts and shares take in part of that weight.", "The d shells of Sc and Pu are wide enough to take in part of the neighbours' states, so their weight in the filled states can be too high.", "These states are calculated without spin–orbit coupling, which would split Rb 4p and Te 5p.", "The remaining notes are on the crystal's structure and ground state.", "A partly filled 5f shell has several states in r²SCAN, and a calculation can end in one that is up to 0.1 eV per atom above the lowest, with another gap and another ranking of the magnetic orders.", "With moments on an open 5f shell, the gap in r²SCAN+rVV10 was typically one to two thirds of HSE06's in our tests, both without spin–orbit coupling, which may narrow them.", "r²SCAN+rVV10 can choose the wrong magnetic order, or give one to a crystal that really has none."], "caution": "The crystal's structure or ground state is in some doubt; see the notes after the results.", "structure": {"cell": {"a": 7.776, "b": 13.634, "c": 8.772, "beta": 107.53}, "sites": [["Rb", "2a", 0, 0, 0], ["Rb", "4g", 0, 0.3279, 0], ["Sc", "2d", 0, 0.5, 0.5], ["Pu", "4h", 0, 0.1658, 0.5], ["Te", "4i", 0.2497, 0, 0.7012], ["Te", "8j", 0.2244, 0.3415, 0.6982]], "relaxed_in": "r²SCAN+rVV10", "starting_structure": "a calculated one from the Alexandria database"}, "values": {"filled_shells": {"Rb 4p": {"electrons_per_atom": 6.0, "centre_eV": -11.55, "lower_mark_eV": -11.7, "upper_mark_eV": -11.1}, "Sc 3d": {"electrons_per_atom": 1.6, "centre_eV": -2.09, "lower_mark_eV": null, "upper_mark_eV": -1.3}, "Pu 6d": {"electrons_per_atom": 2.1, "centre_eV": null, "lower_mark_eV": null, "upper_mark_eV": -1.5}, "Pu 5f": {"electrons_per_atom": 5.3, "centre_eV": -0.79, "lower_mark_eV": -1.7, "upper_mark_eV": -0.3}, "Te 5s": {"electrons_per_atom": 1.7, "centre_eV": -10.36, "lower_mark_eV": -11.1, "upper_mark_eV": -9.8}, "Te 5p": {"electrons_per_atom": 4.7, "centre_eV": -2.0, "lower_mark_eV": -3.2, "upper_mark_eV": -1.0}}, "shares_within_0.3_eV_of_the_valence_band_top_percent": {"Pu 5f": 83, "Te 5p": 15, "Pu 6d": 1, "Sc 3d": 1, "the rest": 1}, "shares_within_0.3_eV_of_the_conduction_band_bottom_percent": {"Pu 5f": 87, "Te 5p": 7, "Sc 3d": 2, "Pu 6d": 2, "the rest": 2}, "shares_of_the_highest_filled_state_percent": {"Te 5p": 64, "Pu 5f": 32, "Sc 3d": 1, "Pu 6d": 1, "the rest": 2}, "shares_of_the_lowest_empty_state_percent": {"Pu 5f": 93, "Pu 6d": 3, "Te 5p": 2, "Sc 3d": 1, "the rest": 1}}, "ground_state": {"method": "r²SCAN+rVV10", "program": "our DFT code", "energy_above_hull_meV_per_atom": 6, "magnetic_order": "antiferromagnetic", "kind_of_order_is_decided_in_this_method": false}, "notes_on_the_results": {"notes": ["Part of Pu 6d lies far down, among the s bands, which pull its lower mark down to −10.4 eV, and can pull its centre too, which comes out at −3.57 eV, so neither is given as a value.", "Part of Sc 3d lies far down, among the s bands, which pull its lower mark down to −5.9 eV, so that isn't given as a value.", "The highest energy at which Rb 4p holds most of the states is −11.41 eV, and the next band begins 0.20 eV above that.", "The remaining notes are on the crystal's structure and ground state.", "The ground state's moments on plutonium are the spins alone, without the orbital moments that spin–orbit coupling brings. The real moments on plutonium, and their order, may be quite different, or they may vanish.", "The magnetic order is undecided, since the lowest states are too close to rank with confidence.", "The gap depends on the order: in r²SCAN+rVV10 and on the same k-points, another state, with a net moment of 10.0 μB per formula unit, has a gap that is 0.31 eV narrower.", "The ground state's band edges weren't searched for again with spin–orbit coupling, so its gap with that may be too wide."]}, "run_times": {"this_property": ["Our DFT code, r²SCAN+rVV10 single point with density of states (24 atoms, 36 k-points, 288-point k-mesh for the density of states, spin-polarised): 19 min on 16 vCPUs (Intel Xeon)."]}}